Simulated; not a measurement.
{"step": "CCCCC* → CCCC* + C*", "face": "tetragonal WSi₂(112)", "about": "Part of a survey of atoms and small clusters of C, B, Si and P, some with N or O, which a precursor or co-reactant might leave in the thermal atomic layer deposition of WSi2 on itself. The slab was cut from the crystal at rev-vdW-DF2's lattice (a = 3.226, c = 7.858 Å), and is 8.4 Å thick, with its lowest 57% of atoms held and Si outermost. In rev-vdW-DF2 it had the lowest surface energy of 19 endings of 9 low-index faces that aren't polar, each in its smallest cell, at chemical potentials midway between those of the film's equilibria with its two neighbouring solids. In rev-vdW-DF2's tests of this slab with Cl, CO and an adatom, a finer k-mesh than the energies' moved an energy of adsorption by up to 0.005 eV (0.3%), a wider cell (where the site was the same) by 0.04 eV (2.4%), and more held layers by 0.09 eV (5.5%), where the percentages are of those energies' mean size. Its outer atoms shift off their symmetric places, in patterns that lie within 0.02 eV a cell of one another. The film is taken to be this form of the crystal, though it may grow in another, or be amorphous.", "method": "Plane-wave PAW DFT in our DFT code. rev-vdW-DF2 made the structures and vibrations, from starts that learned potentials proposed, and r²SCAN+rVV10, optB88-vdW and RPBE are single points on those structures. optB88-vdW is close kin to rev-vdW-DF2, so their agreement shows little, and RPBE has no dispersion, so it binds large fragments too weakly. A star marks what is adsorbed. Each fragment is alone in its cell on a clean face, where a film that grows is crowded and rough. Energies are electronic, with no zero-point energy unless they say so. The slab is W24Si60, with its lowest 48 atoms held, in a cell of 1.24 nm² by 22.5 Å, with a dipole correction. Its k-mesh is 2×2 shifted for structures and 3×3 for energies, which are extrapolated from a Gaussian smearing of 0.2 eV. Each energy had a search for lower electronic states. rev-vdW-DF2's also tested for a magnet, and the other methods have spin only where it found one. Wavenumbers are with the slab held still, so by the reduced mass the stretch of a bond to one of its atoms is too low, by up to about half where that atom is much the lighter. Reactants and products are each at their lowest found, and apart, from runs that aren't among those timed here. Atoms count as bonded within 1.22 times the sum of their covalent radii plus 0.1 Å, and hollows of different stacking aren't told apart.", "search": "The learned potential PET-MAD began 18 scans and 40 guesses with the bonds half made, and refined the lowest, which it also tried at 24 other places. Another learned potential climbed from 32 copies of the lowest tops. DFT tried 3 of the lowest paths, and a lower one may exist. Moves between sites and conformers are taken to be faster than the step. One calculator jumped between all these structures, which is the likely cause of any warning on its trajectory's energy.", "known_errors": ["Against 15 barriers of small molecules on Ru, Rh, Ir and NiAl, derived from measurements (three are those of functionals that match molecular beams, one of them RPBE), the mean absolute error was 0.41 eV (46% of the mean size) in rev-vdW-DF2, 0.50 (55%) in r²SCAN+rVV10, 0.35 (39%) in optB88-vdW and 0.16 (18%) in RPBE. On average rev-vdW-DF2 put the 7 from the gas 0.56 eV (77%) too low, the 5 splittings on the surface 0.29 eV (31%) too low and the 3 recombinations 0.28 eV (22%) too high. In rev-vdW-DF2, 29 differences between them of over 0.2 eV (0.87 on average) were 58% off, and 86% had the right sign. So rev-vdW-DF2 missed our pass mark (0.2 eV and 25%, with differences under 50% off and 85% right in sign). RPBE met it. Trends between faces are barely tested. No measured case had a halogen, a precursor or a large ligand, or was on Mo or a silicide.", "No measured case had B, Si, P, a bare cluster or a C–C scission, and the error in an energy of formation grows with each atom.", "A random 162 steps were searched again on PET-MAD alone, about three times as hard and from another seed. In rev-vdW-DF2 its top was over 0.1 eV lower (about 14% of a typical barrier) in 24, and that much higher in 11. Only 10 of the lower ones were converged saddles that lead to the products, and those were at most 0.5 eV lower.", "As a test of the program alone, VASP made r²SCAN+rVV10 single points on the same structures for 1099 steps of smaller fragments without spin. Its barriers differed from our DFT code's by a mean 0.004 eV (0.6% of their mean size), and by at most 0.03."], "outcome": "The top is a saddle that was converged on DFT's forces, with a negative curvature along its mode. DFT relaxations from its two sides gave the structures before and after it. Those could stop at 0.05 eV/Å, so either may be a shelf and no true minimum.", "top_above_the_reactants_eV": {"rev-vdW-DF2": 1.78, "r²SCAN+rVV10": 1.95, "optB88-vdW": 1.75, "RPBE": 1.72, "range": "0.23 eV, 13% of their mean size (0.20 eV without RPBE)"}, "reaction_energy_eV": {"rev-vdW-DF2": 0.86, "r²SCAN+rVV10": 0.92, "optB88-vdW": 0.84, "RPBE": 0.81, "range": "0.11 eV, 13% of their mean size (0.08 eV without RPBE)", "signs": "agree"}, "rates": {"about": "By transition-state theory, at kT/h over the highest in free energy of the top and the two sides, with no tunnelling, diffusion or count of equivalent paths. Where two fragments meet, a constant is per site, and is to be multiplied by both coverages. The adsorbate's atoms vibrate harmonically on a rigid slab, with imaginary modes and those under 50 cm⁻¹ raised to that, which understates the entropy of what is loosely bound.", "°C": [200, 300, 400], "forward": {"rev-vdW-DF2_zero_point_change_to_the_top_eV": -0.11, "rev-vdW-DF2_prefactor_over_the_top_at_300_°C_per_s": "1.3e+13", "log10_rate_constant_per_s": {"rev-vdW-DF2": [-4.8, -1.6, 0.7], "r²SCAN+rVV10": [-6.6, -3.1, -0.6], "optB88-vdW": [-4.5, -1.3, 0.9], "RPBE": [-4.2, -1.1, 1.1], "range": [2.4, 2.0, 1.7], "range_without_RPBE": [2.1, 1.8, 1.5]}}, "backward": {"rev-vdW-DF2_zero_point_change_to_the_top_eV": -0.07, "rev-vdW-DF2_prefactor_over_the_top_at_300_°C_per_s": "1.4e+13", "log10_rate_constant_per_s": {"rev-vdW-DF2": [4.1, 5.7, 6.9], "r²SCAN+rVV10": [2.9, 4.8, 6.1], "optB88-vdW": [4.2, 5.8, 7.0], "RPBE": [4.1, 5.8, 6.9], "range": [1.3, 1.0, 0.9], "range_without_RPBE": [1.3, 1.0, 0.9]}}}, "in_rev-vdW-DF2": {"apart": {"CCCCC*": "C to 3 Si; C to 1 Si and 1 W (×3); C to 2 Si and 1 W", "C*": "C to 2 Si and 1 W", "CCCC*": "C to 2 Si and 1 W (×2); C to 1 Si and 1 W (×2)"}, "along_the_path": {"before": {"eV_against_the_top_on_the_structures_mesh": -1.27, "parting_C4–C5_Å": 1.42, "bonded": "C to 2 Si and 1 W; C to 1 Si and 1 W (×2); C to 2 Si (×2)"}, "top": {"eV_against_the_top_on_the_structures_mesh": 0.0, "parting_C4–C5_Å": 2.34, "bonded": "C to 2 Si and 1 W (×2); C to 1 Si and 1 W (×2); C to 3 Si"}, "after": {"eV_against_the_top_on_the_structures_mesh": -0.53, "parting_C4–C5_Å": 2.94, "bonded": "C to 2 Si and 1 W (×2); C to 1 Si and 1 W (×2); C to 3 Si and 1 W"}}, "at_the_top": {"bonds_to_the_slab_Å": {"C1–Si(s)": [1.91, 1.92], "C1–W(s)": [2.23], "C2–Si(s)": [1.88], "C2–W(s)": [2.21], "C3–Si(s)": [1.91], "C3–W(s)": [2.37], "C4–Si(s)": [1.96, 2.04, 2.04], "C5–Si(s)": [1.8, 1.81], "C5–W(s)": [2.2]}, "own_bonds_Å": {"C1–C2": 1.49, "C2–C3": 1.47, "C3–C4": 1.49}, "bader_charge_e": -6.29, "bader_charges_e": {"C1": -1.5, "C2": -0.79, "C3": -0.74, "C4": -1.38, "C5": -1.88}, "work_function_eV": {"clean": 4.63, "with_it": 4.69}, "d_band_centre_of_the_bonded_atoms_when_clean_eV": -0.31, "largest_move_of_a_slab_atom_Å": 0.59, "wavenumbers_cm-1": "26 350 372 401 424 477 498 573 598 661 714 847 928 1030 1114", "structure_Å": "C1 0.00 0.00 0.65; C2 -1.44 -0.34 0.87; C3 -2.47 0.65 0.51; C4 -3.90 0.38 0.18; C5 -4.01 -1.94 0.47; W(s) -1.09 -0.05 -1.29; Si(s) 1.32 -1.00 -0.31; Si(s) 0.38 1.80 0.14; Si(s) -2.20 -2.01 0.46; Si(s) -1.92 2.31 -0.26; Si(s) -3.56 0.66 -1.81; Si(s) -5.25 -1.01 -0.45; Si(s) -5.53 1.46 0.16; W(s) -4.29 -3.34 -1.20"}}, "doubts": ["Some of these results are doubtful; see the notes after them."], "notes_on_the_results": {"doubts": ["CCCCC* moves an atom of the slab by 1.09 Å, so it doesn't simply lie on the face as that was cut.", "C* moves distant atoms of the slab by up to 0.41 Å, so its energy may include a change of the face itself.", "On a rigid slab the saddle has no imaginary mode, so its lowest one is left out of the rates."]}, "run_times": ["a search for a fragment's poses with the learned potential PET-MAD (89 atoms): 923 s on 16 vCPUs (Intel Xeon).", "a search for a step's saddles with the learned potential PET-MAD (89 atoms): 454 s on 16 vCPUs (Intel Xeon).", "rev-vdW-DF2 search for a saddle and its ends in our DFT code, with the learned potential PET-MAD choosing the steps, 2 runs (89 atoms): 326 to 1,322 s each on 16 vCPUs (AMD EPYC).", "rev-vdW-DF2 relaxation of a slab in our DFT code (84 atoms): 26 s on 16 vCPUs (AMD EPYC).", "rev-vdW-DF2 single point on a slab in our DFT code, with a search for lower electronic states, 3 runs (84 to 89 atoms): 18 to 300 s each on 16 vCPUs (AMD EPYC, Intel Xeon).", "r²SCAN+rVV10 single point on a slab in our DFT code, with a search for lower electronic states, 2 runs (84 to 89 atoms): 68 to 91 s each on 16 vCPUs (AMD EPYC).", "optB88-vdW single point on a slab in our DFT code, with a search for lower electronic states, 2 runs (84 to 89 atoms): 23 to 38 s each on 16 vCPUs (AMD EPYC).", "RPBE single point on a slab in our DFT code, with a search for lower electronic states, 2 runs (84 to 89 atoms): 18 to 35 s each on 16 vCPUs (AMD EPYC).", "searches for saddles and their ends with a learned potential, and not DFT (89 atoms): 12 s on one shared H100.", "rev-vdW-DF2 force constants of an adsorbate by finite differences in our DFT code (89 atoms): 355 s on 16 vCPUs (AMD EPYC)."]}